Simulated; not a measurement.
{"formula": "CaCo2(PO4)2", "space_group": "C2/c", "property": "orbital make-up of the electronic states", "method": {"name": "r²SCAN+U (U = 2.3 eV on Co), with Löwdin's projections of the states", "program": "our DFT code", "known_error": "In our tests on eleven compounds of Cr to Ni, VASP's U, which acts on other orbitals than our DFT code's, gave the d states 1 to 9 points more of the valence edge, in one made the lowest empty state another band's, and moved the d states' centre up by up to 0.4 eV and the anion's p down by up to 0.6 in the five where those were compared, while another choice of orbitals often changes a share by 10 to 60% of itself."}, "notes": ["Our DFT code projects the states on free atoms' orbitals, made orthogonal by Löwdin's method, and our own script averages over energy, so counts and shares are approximate.", "A shell's centre is the mean energy of the middle 80% of its filled states, over all its element's atoms, and its marks are the means around their 10% and 90% points. Its count includes its share of the bonds, so a formally empty shell has one too.", "What a shell has below the lowest energy that is counted, as in the 2s bands of N, O and F, is left out, so its count can be short.", "Energies are from the valence-band top, and states are counted down to −12 eV. A shell may have gaps between its marks, so its centre is a mean and needn't be a level. Weight in a distant band can pull a mark far out, and the centre too.", "The U lowers the filled states of the shell that it acts on and raises the empty ones, so these figures depend on its size.", "The shares of the highest filled and the lowest empty state are means over any states that are degenerate with them. Those within 0.3 eV can differ, since a flatter band nearby can outweigh that state.", "The rest of the states lies in shells that aren't named, such as most elements' outer s, or in no orbital, as between the atoms. Most metals' empty p shells aren't projected on, so their neighbours' counts and shares take in part of that weight.", "The empty d shell of Ca is projected on for the shares, and not for the counts.", "The d shell of Ca is wide enough to take in part of the neighbours' states, so its weight in the filled states can be too high.", "The remaining notes are on the crystal's structure and ground state.", "In our tests on oxides, the gap in r²SCAN with a U missed measured ones by 0.5 eV on average, and was about as often too wide as too narrow.", "r²SCAN+U can choose the wrong magnetic order, or give one to a crystal that really has none."], "caution": "The crystal's structure or ground state is in some doubt; see the notes after the results.", "values": {"filled_shells": {"Co 3d": {"electrons_per_atom": 7.2, "centre_eV": -2.64, "lower_mark_eV": -5.4, "upper_mark_eV": -0.5}, "P 3p": {"electrons_per_atom": 1.0, "centre_eV": -5.76, "lower_mark_eV": -6.9, "upper_mark_eV": -3.1}, "O 2p": {"electrons_per_atom": 5.1, "centre_eV": -3.56, "lower_mark_eV": -6.9, "upper_mark_eV": -1.1}}, "shares_within_0.3_eV_of_the_valence_band_top_percent": {"Co 3d": 56, "O 2p": 42, "the rest": 1}, "shares_within_0.3_eV_of_the_conduction_band_bottom_percent": {"Co 3d": 94, "O 2p": 3, "the rest": 2}, "shares_of_the_highest_filled_state_percent": {"O 2p": 50, "Co 3d": 48, "the rest": 2}, "shares_of_the_lowest_empty_state_percent": {"Co 3d": 95, "O 2p": 2, "P 3p": 1, "the rest": 2}, "other_spins_edge_below_the_valence_band_top_eV": 0.17, "other_spins_edge_above_the_conduction_band_bottom_eV": 0.73, "top_and_bottom_have_opposite_spins": true}, "structure": {"cell": {"a": 16.36, "b": 5.072, "c": 17.438, "beta": 119.32}, "sites": [["Ca", "8f", 0.1657, 0.1614, 0.1493], ["Co", "4c", 0.25, 0.25, 0], ["Co", "4e", 0, 0.0504, 0.25], ["Co", "8f", 0.0923, 0.1993, 0.4615], ["P", "8f", 0.0169, 0.2948, 0.6084], ["P", "8f", 0.2127, 0.2198, 0.3689], ["O", "8f", 0.0281, 0.403, 0.116], ["O", "8f", 0.0623, 0.1544, 0.6982], ["O", "8f", 0.0878, 0.2207, 0.9471], ["O", "8f", 0.0715, 0.1854, 0.564], ["O", "8f", 0.1104, 0.2286, 0.3512], ["O", "8f", 0.2217, 0.309, 0.2902], ["O", "8f", 0.229, 0.0869, 0.5537], ["O", "8f", 0.2467, 0.4413, 0.1012]], "relaxed_in": "r²SCAN+U (U = 2.3 eV on Co)", "starting_structure": "a calculated one from the Materials Project"}, "ground_state": {"method": "r²SCAN+U", "program": "our DFT code", "energy_above_hull_meV_per_atom": 6, "magnetic_order": "ferrimagnetic", "kind_of_order_is_decided_in_this_method": false}, "notes_on_the_results": {"notes": ["The remaining notes are on the crystal's structure and ground state.", "The crystal's relaxation moved far from the starting structure.", "The crystal lies 6 meV per atom above another structure of this formula, one built by analogy with a form of CaZn₂P₂O₈, in space group P-1.", "The magnetic order is undecided, since the lowest states are too close to rank with confidence.", "The gap depends on the order: in r²SCAN+U and on the same k-points, another state, with opposed spins and no net moment, has a gap that is 0.10 eV wider.", "The electrons with a U may settle in several states, and this is the lowest that a search found in this cell."]}, "run_times": {"this_property": ["Our DFT code, r²SCAN+U single point with density of states, 2 runs (52 atoms, 6×6×6 k-mesh, 12×12×12 k-mesh for the density of states, spin-polarised): 17 to 22 min each on 32 vCPUs (Intel Xeon).", "Of these, the runs added for the analysis of the shells (methods run: r²SCAN+U) used 9.2 vCPU-hours.", "Of these, the runs added for the analysis of the band edges (methods run: r²SCAN+U) used 12 vCPU-hours.", "A calculation may also rest on runs that weren't added for it."]}}